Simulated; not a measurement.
{"formula": "BaAg2SbSe4", "space_group": "I222", "property": "plasma frequency and Fermi velocity", "method": {"name": "r²SCAN+rVV10", "program": "The DFT code and BoltzTraP2 26.3.1", "known_error": "In our tests on 28 metals, its plasma frequencies missed the measured ones by 13% in the median and were mostly too high, most of all in the magnets Fe and FeSn, at 1.7 and 2.6 times the measured."}, "notes": ["BoltzTraP2 interpolated the bands from 7753 irreducible k-points. The sums over the Fermi surface are at 300 K, without spin–orbit coupling, averaged over magnetic domains. The plasma frequency is Drude's, unscreened. All electrons are taken to have one mean free path λ, which isn't calculated. Correlations that make electrons heavier are left out.", "These are the figures of the magnetic order that is given, and can change much with that order."], "caution": "Some of these results are doubtful; see the notes after them.", "values": {"plasma_frequency_eV": 0.75, "rms_fermi_velocity_1e5_m_per_s": 1.92, "resistivity_times_mean_free_path_1e-16_ohm_m2": 215, "lowest_plasma_frequency_eV": 0.5, "highest_plasma_frequency_eV": 0.85, "resistivity_times_mean_free_path_along_best_axis_1e-16_ohm_m2": 171, "resistivity_times_mean_free_path_along_worst_axis_1e-16_ohm_m2": 300}, "structure": {"cell": {"a": 7.129, "b": 7.543, "c": 8.376}, "sites": [["Ag", "4i", 0, 0, 0.322], ["Ba", "2b", 0.5, 0, 0], ["Sb", "2d", 0, 0.5, 0], ["Se", "8k", 0.2116, 0.2961, 0.1823]], "relaxed_in": "r²SCAN+rVV10", "starting_structure": "a calculated one from the Alexandria database"}, "ground_state": {"method": "r²SCAN+rVV10", "program": "dft", "energy_above_hull_meV_per_atom": 91, "magnetic_order": "antiferromagnetic", "kind_of_order_is_decided_in_this_method": false}, "notes_on_the_results": {"notes": ["The plasma frequency is 0.85 eV along a, 0.84 along b and 0.50 along c, with a root mean square of 0.75. On their own k-mesh, these sums have 0.16 states per eV and atom at the Fermi level.", "The resistivity times λ is 171 × 10⁻¹⁶ Ω m² along a, 211 along b and 300 along c, with a harmonic mean of 215.", "In this method it has few carriers, whose number rests on a slight overlap of the bands, so these figures are only rough.", "The remaining notes are on the crystal's structure and ground state.", "The magnetic order is undecided, since the lowest states are too close to rank with confidence. DFT often gives a metal weak moments that the real one lacks, so this one's may not be real.", "In its magnetic order, a distortion strains the crystal by up to 0.3%, which is averaged out in the structure that is given."]}, "run_times": {"this_property": ["r²SCAN+rVV10 single point with band energies, 33 runs (16 atoms, 192 k-points, spin-polarised): from 1.9 min to 11 min (both of those: bands at 430 k-points) on 16 vCPUs, summing to 2.9 h.", "BoltzTraP2, band interpolation and Boltzmann transport, 5 runs (16 atoms, 6 bands): from 3 s (57 irreducible k-points) to 28 s (2,583 irreducible k-points) on 4 vCPUs (Intel Xeon), summing to 42 s.", "BoltzTraP2, band interpolation and Boltzmann transport (16 atoms, 6 bands, 7,753 irreducible k-points): 3.1 min on 32 vCPUs (AMD EPYC).", "Together these used 49 vCPU-hours."]}}